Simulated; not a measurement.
{"formula": "Ag3OsCl8", "space_group": "C222", "property": "relaxed structure and formation energy", "method": {"name": "r²SCAN+rVV10", "program": "dft"}, "notes": ["A learned potential took the relaxation's first steps, and DFT finished it. No distortion of lower symmetry was looked for, except any that an order of spins or orbitals brings, so the crystal may be unstable against one.", "The values with spin–orbit coupling rest on a further run, with no atom moved and the spins started along c. All the others leave it out.", "The hull is built from a list of measured and predicted phases of these elements, in the same method. Most of those were relaxed by a learned potential and then loosely by DFT, which in a few left the potential's cell as it was.", "In our tests the cohesive energies of 22 transition metals missed by 0.4 eV per atom on average, and a compound carries its elements' errors in proportion.", "A label such as Ag1 counts that element's sites, in the structure's order.", "The formation energy is relative to fcc Ag, hcp Os and Cl₂ molecules.", "Our list of phases has no other structure of this formula, so none was compared.", "Its gap is called direct or indirect in the zone of the magnetic cell, which is twice as large as the crystal's primitive cell and folds its bands.", "Its two gaps alone don't show whether spin–orbit coupling has inverted the bands.", "Without a U, the gap in r²SCAN+rVV10 of a compound with moments on an open d shell can be several times too narrow.", "The magnetic orders were compared without spin–orbit coupling, which is strong on Os, and can change which is lowest.", "r²SCAN+rVV10 can choose the wrong magnetic order, or give one to a crystal that really has none."], "structure": {"cell": {"a": 7.044, "b": 10.63, "c": 7.894}, "sites": [["Ag", "2a", 0, 0, 0], ["Ag", "4k", 0.25, 0.25, 0.7657], ["Os", "2d", 0, 0, 0.5], ["Cl", "4g", 0, 0.2325, 0], ["Cl", "4h", 0, 0.219, 0.5], ["Cl", "8l", 0.2345, -0.0033, 0.7063]], "relaxed_in": "r²SCAN+rVV10", "before_relaxation": {"source": "a calculated one from the Alexandria database", "space_group": "C222", "cell": {"a": 7.181, "b": 11.348, "c": 8.045}, "sites": [["Ag", "2a", 0, 0, 0], ["Ag", "4k", 0.25, 0.25, 0.7674], ["Os", "2d", 0, 0, 0.5], ["Cl", "4g", 0, 0.2174, 0], ["Cl", "4h", 0, 0.2064, 0.5], ["Cl", "8l", 0.2302, 0.0045, 0.704]]}}, "values": {"formation_energy_eV_per_atom": -0.655, "energy_above_hull_meV_per_atom": 39, "cohesive_energy_eV_per_atom": 3.04, "band_gap_eV": 0.06, "gap_is_direct": false, "least_direct_gap_eV": 0.12, "density_g_per_cm3": 4.48, "volume_Å3_per_atom": 24.63, "magnetic_order": "antiferromagnetic", "kind_of_order_is_decided_in_this_method": true, "net_moment_μB_per_formula_unit": 0.0, "formation_energy_with_spin_orbit_eV_per_atom": -0.657, "band_gap_with_spin_orbit_eV": 0.07, "dimensions_of_bonding": 3, "is_polar": false, "nearest_neighbours_Å": {"Os–Cl": 2.32, "Ag–Cl": 2.47}, "neighbours": {"Ag1": "6 Cl (2 at 2.47 and 4 at 2.85 Å, the nearest two 180° apart) [AgCl₆ octahedron, uneven bonds, angles 71 to 109°]", "Ag2": "6 Cl (2 at 2.56, 2 at 2.74 and 2 at 2.76 Å) [AgCl₆ octahedron, angles 74 to 103°]", "Os": "6 Cl (4 at 2.32 and 2 at 2.33 Å) [OsCl₆ octahedron]", "Cl1": "3 Ag (1 at 2.47 and 2 at 2.56 Å)", "Cl2": "1 Os at 2.33 Å and 2 Ag at 2.76 Å", "Cl3": "1 Os at 2.32 Å and 2 Ag at 2.74 and 2.85 Å"}, "shortest_distances_of_other_pairs_Å": {"Ag–Ag": 3.69, "Ag–Os": 3.82}, "lowest_mixture_of_other_formulas": [{"formula": "AgOsCl6", "space_group": "P4_2/m", "share_of_atoms": 0.667, "formation_energy_eV_per_atom": -0.704, "structure_is_by_analogy": true}, {"formula": "AgCl", "space_group": "Fm-3m", "share_of_atoms": 0.333, "formation_energy_eV_per_atom": -0.673, "structure_is_from": "the Materials Project"}], "energy_above_that_mixture_meV_per_atom": 39}, "notes_on_the_results": {"notes": ["Through its 6 Cl, Ag1 shares edges with 4 Ag and 2 Os. Through its 6 Cl, Ag2 shares edges with 2 Ag and 2 Os, and corners with 4 Ag (Ag–Cl–Ag 166 to 172°). Through its 6 Cl, Os shares edges with 6 Ag."], "on_the_method": {"known_error": "On compounds with a large volume per atom in our tests, it missed measured formation enthalpies by 0.06 eV per atom and volumes by 1.7% on average. Its competing phases and elements may have used any of our builds. Put on one zero, their energies agreed within 0.13 meV per atom in nine of ten, but about one magnetic run in fifty ended in another state."}}, "run_times": {"relaxation_and_ground_state": ["The learned potential PET-MAD, first guess at the structure, which DFT may not use (12 atoms): 11 s on 4 vCPUs (Intel Xeon).", "r²SCAN+rVV10 single point, 8 runs (12 atoms): from 16 s (60 k-points, light settings) to 43 s (60 k-points, spin-polarised, light settings) on 4 vCPUs (Intel Xeon), summing to 4.4 min.", "r²SCAN+rVV10 single point, 11 runs (spin-polarised): from 11 s (12 atoms, 60 k-points, light settings) to 96 s (24 atoms, 192 k-points) on 16 vCPUs, summing to 5.5 min.", "r²SCAN+rVV10 relaxation, 2 runs (spin-polarised, 6 steps): 46 s (12 atoms, 144 k-points) and 73 s (24 atoms, 72 k-points) on 16 vCPUs (Intel Xeon).", "r²SCAN+rVV10 single point with band energies, 3 runs (24 atoms, spin-polarised): from 49 s (72 k-points, bands at 11 k-points) to 2.1 min (192 k-points, bands at 103 k-points) on 16 vCPUs (Intel Xeon), summing to 4.1 min.", "r²SCAN+rVV10+SOC single point with band energies, 2 runs (24 atoms, 72 k-points): 95 s (bands at 11 k-points) and 2.4 min (with a search for the band edges over many further k-points) on 16 vCPUs (Intel Xeon).", "Together these used 4.5 vCPU-hours."]}}